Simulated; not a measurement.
{"formula": "CaLa2Ag", "space_group": "Immm", "property": "Bader charges", "method": {"name": "r²SCAN, with Bader's analysis of the density", "program": "our DFT code", "known_error": "In our tests on over 100 crystals, our DFT code's and VASP's mean charges of an element differed by 0.01 e in the median, and by about 0.3 e at most, in perchlorates, where our DFT code's match a calculation with all the electrons."}, "notes": ["A Bader charge is not an oxidation state: in a salt it's usually smaller, and in an alloy it also counts how the atoms share the space.", "Our own script averages the atoms' charges, and gives any maximum of the density on a bond between two like atoms of a non-metal or metalloid to those atoms.", "Electrons between the atoms, as in an electride, count as an atom's unless the density has a maximum there."], "values": {"mean_charges_e": {"Ca": 1.28, "La": 0.13, "Ag": -1.54}, "mean_basin_volumes_Å3": {"Ca": 17.6, "La": 36.7, "Ag": 37.6}}, "structure": {"cell": {"a": 3.638, "b": 5.543, "c": 12.759}, "sites": [["Ca", "2a", 0, 0, 0], ["La", "4j", 0.5, 0, 0.294], ["Ag", "2c", 0.5, 0.5, 0]], "relaxed_in": "r²SCAN", "starting_structure": "a calculated one from the Alexandria database"}, "ground_state": {"method": "r²SCAN", "program": "our DFT code", "energy_above_hull_meV_per_atom": 73, "magnetic_order": "none"}, "run_times": {"this_property": ["Our DFT code, r²SCAN single point with Bader charges (4 atoms, 1,728 k-points): 24 s on 4 vCPUs (Intel Xeon)."]}}